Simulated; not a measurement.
{"formula": "AgRuF6", "space_group": "P-31c", "property": "band gap", "method": {"name": "HSE06, without phonons or spin–orbit coupling", "program": "dft", "known_error": "In our one test on a magnet of a 4d or 5d metal HSE06's gap was about 2 eV wider than the measured one, and in 44 magnetic insulators of 3d metals it missed by 0.7 eV on average."}, "notes": ["Whether the gap is direct is judged in the zone of the magnetic cell, which is twice as large as the crystal's primitive cell and folds its bands.", "The remaining notes are on the crystal's structure and ground state.", "r²SCAN can choose the wrong magnetic order, or give one to a crystal that really has none."], "caution": "The crystal's structure or ground state is in some doubt; see the notes after the results.", "structure": {"cell": {"a": 5.176, "c": 10.136}, "sites": [["Ag", "2c", "1/3", "2/3", 0.25], ["Ru", "2b", 0, 0, 0], ["F", "12i", 0.0162, 0.3023, 0.6081]], "relaxed_in": "r²SCAN", "starting_structure": "a calculated one from the Alexandria database"}, "values": {"band_gap_eV": 2.07, "gap_type": "direct", "least_direct_gap_eV": 2.07}, "ground_state": {"method": "r²SCAN", "program": "dft", "energy_above_hull_meV_per_atom": 0, "band_gap_eV": 1.08, "magnetic_order": "antiferromagnetic"}, "notes_on_the_results": {"notes": ["The remaining notes are on the crystal's structure and ground state.", "The ground state leaves out spin–orbit coupling, which is strong on Ru, and can change or remove the moments, and with them the order and any gap."]}, "run_times": {"this_property": ["HSE06 single point with band energies (32 atoms, 16 k-points, bands at 6 k-points, spin-polarised): 96 s on 16 vCPUs (AMD EPYC)."]}}